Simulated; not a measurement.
{"formula": "Rb3GaS3", "space_group": "C2/m", "property": "refractive index and optical absorption", "method": {"name": "r²SCAN+rVV10 by independent particles, moved to HSE06's gap, without excitons, local fields, phonons or spin–orbit coupling", "program": "dft", "known_error": "In our tests on 54 crystals with direct gaps over 1.2 eV, it missed the refractive index measured below the gap by 3% on average, while Abbe numbers were about a quarter too high, and absorption near the edge was often only half the measured."}, "notes": ["The onsets share the error of HSE06's gap. In our tests on 150 semiconductors to which it gave 1 to 4 eV, HSE06 missed the measured gap by 0.3 eV on average, and was up to about 1 eV too narrow in ionic ones.", "The remaining notes are on the crystal's structure and ground state.", "The gap in r²SCAN+rVV10 is typically 20 to 30% too narrow, by our tests."], "structure": {"cell": {"a": 8.773, "b": 13.055, "c": 7.757, "beta": 103.11}, "sites": [["Rb", "4g", 0, 0.1774, 0], ["Rb", "4h", 0, 0.2527, 0.5], ["Rb", "4i", 0.3879, 0, 0.1501], ["Ga", "4i", 0.1657, 0, 0.6503], ["S", "4i", 0.1008, 0, 0.3386], ["S", "8j", 0.2105, 0.3582, 0.2264]], "relaxed_in": "r²SCAN+rVV10", "starting_structure": "a calculated one, made by putting other elements into a structure from the Materials Project or the Crystallography Open Database and relaxing it with the learned potential PET-OMat"}, "values": {"refractive_index_at_long_wavelengths": 1.9, "electronic_permittivity": 3.6, "refractive_index_at_589_nm": 1.96, "refractive_index_at_589_nm_by_polarisation": {"at 33° from c": 1.91, "along b": 1.97, "at 47° from a": 1.99}, "birefringence_at_long_wavelengths": 0.068, "birefringence_at_589_nm": 0.079, "abbe_number": 21, "onset_of_direct_absorption_at_1_per_μm_eV": 3.98, "onset_above_band_gap_eV": 0.28, "onset_of_direct_absorption_at_10_per_μm_eV": 4.52, "direct_absorption_at_589_nm_per_μm": 0, "efficiency_of_an_ideal_solar_cell_0.5_μm_thick_by_direct_absorption_percent": 0.0}, "ground_state": {"method": "r²SCAN+rVV10", "program": "dft", "energy_above_hull_meV_per_atom": 0, "magnetic_order": "none"}, "notes_on_the_results": {"notes": ["Every transition is moved up by 0.66 eV, which makes the least direct gap 3.73 eV, as in HSE06. The band gap in HSE06 is 3.70 eV, and without phonons nothing is absorbed between the two.", "The transition across r²SCAN+rVV10's least direct gap, at Γ, is forbidden or nearly so: its Kane energy 2|p|²/m is under 0.01 eV. The first transition at that point whose mean Kane energy is 1 eV or more lies 0.23 eV higher.", "Some polarisation reaches 1 per μm at 3.96 eV, and at 4.11 eV all of them do, a spread of 0.15 eV. The first polarisation lies at 38° from a and the last at 27° from c, 88° apart.", "Up to 11 eV, the mean ε₂, smoothed by 0.1 eV, has a peak of 6.6 at 7.0 eV."]}, "run_times": {"this_property": ["HSE06 single point with band energies (14 atoms, 18 k-points, bands at 5 k-points): 16 s on 16 vCPUs (AMD EPYC).", "r²SCAN+rVV10 single point with independent-particle optics (14 atoms, 48 k-points, 134 bands, k·p interpolation between the k-points): 81 s on 4 vCPUs (Intel Xeon).", "r²SCAN+rVV10 single point with independent-particle optics (14 atoms, 48 k-points, 1 k-point for the optics, 32 empty bands): 46 s on 4 vCPUs (Intel Xeon).", "Together these used 13 vCPU-minutes."]}}